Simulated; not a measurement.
{"series": "H₂ splitting across the bonds of amorphous silicon oxycarbide with 9% C and no H", "what_changes": "the bond", "about": "These values are gathered from the members' own records, and the series may have further members that aren't given here. A pair of members is compared in the methods that have both. The methods disagree on it if two put it in opposite orders, each by more than any stated margin, and it's otherwise too close to tell if one is within that margin. Signs are counted likewise. A percentage is null where the mean size is within the margin. Agreement between methods doesn't show that they're right.", "quantities": [{"quantity": "the lowest top over the free gas, in eV", "methods_and_checks": ["Plane-wave PAW DFT in VASP 6.6.1, at Γ, in periodic amorphous cells with no surface, which a learned potential quenched or annealed and DFT relaxed. The learned potential PET-MAD searched the bonds, and r²SCAN+rVV10 repeated a few. The other methods are single points at its structures. A molecule H–Y splits across a bond M–X, to give M–Y and X–H. It reacts, with no second one to help it, and energies have no zero-point term. A top is a path's highest saddle, and its barrier counts from the lowest minimum found before it, inside the film. A lowest value is among the few bonds that DFT repeated, and a typical one is a mean over about three near the potential's median. Energies over the free gas include the strain of making room in a cell of fixed volume, which a surface would spare, and which can outweigh the bonds' own energies in a dense film or for a large molecule. At a metal, Y usually ends among several cations, of which M is only one and needn't be the nearest, so a film's different bonds can give much the same products. In a silicate X may have no second Si, so that the reaction there cuts no bridge between two Si. These reactions missed our thin check against measurements: the lowest energies of reaction were about 1.1 eV (530%) too low, the measured ones lay between our lowest and typical ones, and one of three orders was wrong. In small molecules all four functionals put such tops about 0.2 eV (15%) under CCSD(T)'s, so their agreement doesn't bound the error. A typical value is also unsure by about 0.2 eV (11 to 27%), from the choice of bonds. In films with a metal, a harder search moved values by up to 0.4 eV (about half their size), and a large molecule's typical ones by far more."], "members": [{"member": "Si–C", "r²SCAN+rVV10": 1.45, "r²SCAN": 1.55, "rev-vdW-DF2": 1.49, "PBE0-D3(BJ)": 1.44}, {"member": "Si–O", "r²SCAN+rVV10": 1.45, "r²SCAN": 1.54, "rev-vdW-DF2": 1.49, "PBE0-D3(BJ)": 1.38}], "agreement": {"margin": 0.1, "all methods": {"on_each_member's_sign": {"agree": 2, "disagree": 0}, "on_each_pair's_order": {"agree": 0, "disagree": 0, "too_close_to_tell": 1}}, "r²SCAN against r²SCAN+rVV10": {"on_each_member's_sign": {"agree": 2, "disagree": 0}, "on_each_pair's_order": {"agree": 0, "disagree": 0, "too_close_to_tell": 1}, "mean_difference": 0.095, "mean_absolute_difference_as_percent_of_the_mean_size": 6.6, "mean_absolute_difference_in_changes_between_members_as_percent_of_their_mean_size": null}, "rev-vdW-DF2 against r²SCAN+rVV10": {"on_each_member's_sign": {"agree": 2, "disagree": 0}, "on_each_pair's_order": {"agree": 0, "disagree": 0, "too_close_to_tell": 1}, "mean_difference": 0.04, "mean_absolute_difference_as_percent_of_the_mean_size": 2.8, "mean_absolute_difference_in_changes_between_members_as_percent_of_their_mean_size": null}, "PBE0-D3(BJ) against r²SCAN+rVV10": {"on_each_member's_sign": {"agree": 2, "disagree": 0}, "on_each_pair's_order": {"agree": 0, "disagree": 0, "too_close_to_tell": 1}, "mean_difference": -0.04, "mean_absolute_difference_as_percent_of_the_mean_size": 2.8, "mean_absolute_difference_in_changes_between_members_as_percent_of_their_mean_size": null}}}, {"quantity": "the barrier at the bond with the lowest top, in eV", "methods_and_checks": ["Plane-wave PAW DFT in VASP 6.6.1, at Γ, in periodic amorphous cells with no surface, which a learned potential quenched or annealed and DFT relaxed. The learned potential PET-MAD searched the bonds, and r²SCAN+rVV10 repeated a few. The other methods are single points at its structures. A molecule H–Y splits across a bond M–X, to give M–Y and X–H. It reacts, with no second one to help it, and energies have no zero-point term. A top is a path's highest saddle, and its barrier counts from the lowest minimum found before it, inside the film. A lowest value is among the few bonds that DFT repeated, and a typical one is a mean over about three near the potential's median. Energies over the free gas include the strain of making room in a cell of fixed volume, which a surface would spare, and which can outweigh the bonds' own energies in a dense film or for a large molecule. At a metal, Y usually ends among several cations, of which M is only one and needn't be the nearest, so a film's different bonds can give much the same products. In a silicate X may have no second Si, so that the reaction there cuts no bridge between two Si. These reactions missed our thin check against measurements: the lowest energies of reaction were about 1.1 eV (530%) too low, the measured ones lay between our lowest and typical ones, and one of three orders was wrong. In small molecules all four functionals put such tops about 0.2 eV (15%) under CCSD(T)'s, so their agreement doesn't bound the error. A typical value is also unsure by about 0.2 eV (11 to 27%), from the choice of bonds. In films with a metal, a harder search moved values by up to 0.4 eV (about half their size), and a large molecule's typical ones by far more."], "members": [{"member": "Si–C", "r²SCAN+rVV10": 1.56, "r²SCAN": 1.58, "rev-vdW-DF2": 1.62, "PBE0-D3(BJ)": 1.57}, {"member": "Si–O", "r²SCAN+rVV10": 1.57, "r²SCAN": 1.58, "rev-vdW-DF2": 1.63, "PBE0-D3(BJ)": 1.53}], "agreement": {"margin": 0.1, "all methods": {"on_each_member's_sign": {"agree": 2, "disagree": 0}, "on_each_pair's_order": {"agree": 0, "disagree": 0, "too_close_to_tell": 1}}, "r²SCAN against r²SCAN+rVV10": {"on_each_member's_sign": {"agree": 2, "disagree": 0}, "on_each_pair's_order": {"agree": 0, "disagree": 0, "too_close_to_tell": 1}, "mean_difference": 0.015, "mean_absolute_difference_as_percent_of_the_mean_size": 1.0, "mean_absolute_difference_in_changes_between_members_as_percent_of_their_mean_size": null}, "rev-vdW-DF2 against r²SCAN+rVV10": {"on_each_member's_sign": {"agree": 2, "disagree": 0}, "on_each_pair's_order": {"agree": 0, "disagree": 0, "too_close_to_tell": 1}, "mean_difference": 0.06, "mean_absolute_difference_as_percent_of_the_mean_size": 3.8, "mean_absolute_difference_in_changes_between_members_as_percent_of_their_mean_size": null}, "PBE0-D3(BJ) against r²SCAN+rVV10": {"on_each_member's_sign": {"agree": 2, "disagree": 0}, "on_each_pair's_order": {"agree": 0, "disagree": 0, "too_close_to_tell": 1}, "mean_difference": -0.015, "mean_absolute_difference_as_percent_of_the_mean_size": 1.6, "mean_absolute_difference_in_changes_between_members_as_percent_of_their_mean_size": null}}}, {"quantity": "the lowest energy of reaction, in eV", "methods_and_checks": ["Plane-wave PAW DFT in VASP 6.6.1, at Γ, in periodic amorphous cells with no surface, which a learned potential quenched or annealed and DFT relaxed. The learned potential PET-MAD searched the bonds, and r²SCAN+rVV10 repeated a few. The other methods are single points at its structures. A molecule H–Y splits across a bond M–X, to give M–Y and X–H. It reacts, with no second one to help it, and energies have no zero-point term. A top is a path's highest saddle, and its barrier counts from the lowest minimum found before it, inside the film. A lowest value is among the few bonds that DFT repeated, and a typical one is a mean over about three near the potential's median. Energies over the free gas include the strain of making room in a cell of fixed volume, which a surface would spare, and which can outweigh the bonds' own energies in a dense film or for a large molecule. At a metal, Y usually ends among several cations, of which M is only one and needn't be the nearest, so a film's different bonds can give much the same products. In a silicate X may have no second Si, so that the reaction there cuts no bridge between two Si. These reactions missed our thin check against measurements: the lowest energies of reaction were about 1.1 eV (530%) too low, the measured ones lay between our lowest and typical ones, and one of three orders was wrong. In small molecules all four functionals put such tops about 0.2 eV (15%) under CCSD(T)'s, so their agreement doesn't bound the error. A typical value is also unsure by about 0.2 eV (11 to 27%), from the choice of bonds. In films with a metal, a harder search moved values by up to 0.4 eV (about half their size), and a large molecule's typical ones by far more."], "members": [{"member": "Si–C", "r²SCAN+rVV10": -1.3, "r²SCAN": -1.23, "rev-vdW-DF2": -1.04, "PBE0-D3(BJ)": -1.39}, {"member": "Si–O", "r²SCAN+rVV10": -0.44, "r²SCAN": -0.37, "rev-vdW-DF2": -0.16, "PBE0-D3(BJ)": -0.67}], "agreement": {"margin": 0.1, "all methods": {"on_each_member's_sign": {"agree": 2, "disagree": 0}, "on_each_pair's_order": {"agree": 1, "disagree": 0}}, "r²SCAN against r²SCAN+rVV10": {"on_each_member's_sign": {"agree": 2, "disagree": 0}, "on_each_pair's_order": {"agree": 1, "disagree": 0}, "mean_difference": 0.07, "mean_absolute_difference_as_percent_of_the_mean_size": 8.0, "mean_absolute_difference_in_changes_between_members_as_percent_of_their_mean_size": 0.0}, "rev-vdW-DF2 against r²SCAN+rVV10": {"on_each_member's_sign": {"agree": 2, "disagree": 0}, "on_each_pair's_order": {"agree": 1, "disagree": 0}, "mean_difference": 0.27, "mean_absolute_difference_as_percent_of_the_mean_size": 31.0, "mean_absolute_difference_in_changes_between_members_as_percent_of_their_mean_size": 2.3}, "PBE0-D3(BJ) against r²SCAN+rVV10": {"on_each_member's_sign": {"agree": 2, "disagree": 0}, "on_each_pair's_order": {"agree": 1, "disagree": 0}, "mean_difference": -0.16, "mean_absolute_difference_as_percent_of_the_mean_size": 18.4, "mean_absolute_difference_in_changes_between_members_as_percent_of_their_mean_size": 16.3}}}, {"quantity": "a typical top over the free gas, in eV", "methods_and_checks": ["Plane-wave PAW DFT in VASP 6.6.1, at Γ, in periodic amorphous cells with no surface, which a learned potential quenched or annealed and DFT relaxed. The learned potential PET-MAD searched the bonds, and r²SCAN+rVV10 repeated a few. The other methods are single points at its structures. A molecule H–Y splits across a bond M–X, to give M–Y and X–H. It reacts, with no second one to help it, and energies have no zero-point term. A top is a path's highest saddle, and its barrier counts from the lowest minimum found before it, inside the film. A lowest value is among the few bonds that DFT repeated, and a typical one is a mean over about three near the potential's median. Energies over the free gas include the strain of making room in a cell of fixed volume, which a surface would spare, and which can outweigh the bonds' own energies in a dense film or for a large molecule. At a metal, Y usually ends among several cations, of which M is only one and needn't be the nearest, so a film's different bonds can give much the same products. In a silicate X may have no second Si, so that the reaction there cuts no bridge between two Si. These reactions missed our thin check against measurements: the lowest energies of reaction were about 1.1 eV (530%) too low, the measured ones lay between our lowest and typical ones, and one of three orders was wrong. In small molecules all four functionals put such tops about 0.2 eV (15%) under CCSD(T)'s, so their agreement doesn't bound the error. A typical value is also unsure by about 0.2 eV (11 to 27%), from the choice of bonds. In films with a metal, a harder search moved values by up to 0.4 eV (about half their size), and a large molecule's typical ones by far more."], "members": [{"member": "Si–C", "note": "It's over 3 bonds.", "r²SCAN+rVV10": 3.07, "r²SCAN": 3.17, "rev-vdW-DF2": 3.11, "PBE0-D3(BJ)": 3.04}, {"member": "Si–O", "note": "It's over 3 bonds. M and X stay bonded at 2 of them.", "r²SCAN+rVV10": 2.48, "r²SCAN": 2.58, "rev-vdW-DF2": 2.45, "PBE0-D3(BJ)": 2.42}], "agreement": {"margin": 0.1, "all methods": {"on_each_member's_sign": {"agree": 2, "disagree": 0}, "on_each_pair's_order": {"agree": 1, "disagree": 0}}, "r²SCAN against r²SCAN+rVV10": {"on_each_member's_sign": {"agree": 2, "disagree": 0}, "on_each_pair's_order": {"agree": 1, "disagree": 0}, "mean_difference": 0.1, "mean_absolute_difference_as_percent_of_the_mean_size": 3.6, "mean_absolute_difference_in_changes_between_members_as_percent_of_their_mean_size": 0.0}, "rev-vdW-DF2 against r²SCAN+rVV10": {"on_each_member's_sign": {"agree": 2, "disagree": 0}, "on_each_pair's_order": {"agree": 1, "disagree": 0}, "mean_difference": 0.005, "mean_absolute_difference_as_percent_of_the_mean_size": 1.3, "mean_absolute_difference_in_changes_between_members_as_percent_of_their_mean_size": 11.9}, "PBE0-D3(BJ) against r²SCAN+rVV10": {"on_each_member's_sign": {"agree": 2, "disagree": 0}, "on_each_pair's_order": {"agree": 1, "disagree": 0}, "mean_difference": -0.045, "mean_absolute_difference_as_percent_of_the_mean_size": 1.6, "mean_absolute_difference_in_changes_between_members_as_percent_of_their_mean_size": 5.1}}}, {"quantity": "a typical barrier, in eV", "methods_and_checks": ["Plane-wave PAW DFT in VASP 6.6.1, at Γ, in periodic amorphous cells with no surface, which a learned potential quenched or annealed and DFT relaxed. The learned potential PET-MAD searched the bonds, and r²SCAN+rVV10 repeated a few. The other methods are single points at its structures. A molecule H–Y splits across a bond M–X, to give M–Y and X–H. It reacts, with no second one to help it, and energies have no zero-point term. A top is a path's highest saddle, and its barrier counts from the lowest minimum found before it, inside the film. A lowest value is among the few bonds that DFT repeated, and a typical one is a mean over about three near the potential's median. Energies over the free gas include the strain of making room in a cell of fixed volume, which a surface would spare, and which can outweigh the bonds' own energies in a dense film or for a large molecule. At a metal, Y usually ends among several cations, of which M is only one and needn't be the nearest, so a film's different bonds can give much the same products. In a silicate X may have no second Si, so that the reaction there cuts no bridge between two Si. These reactions missed our thin check against measurements: the lowest energies of reaction were about 1.1 eV (530%) too low, the measured ones lay between our lowest and typical ones, and one of three orders was wrong. In small molecules all four functionals put such tops about 0.2 eV (15%) under CCSD(T)'s, so their agreement doesn't bound the error. A typical value is also unsure by about 0.2 eV (11 to 27%), from the choice of bonds. In films with a metal, a harder search moved values by up to 0.4 eV (about half their size), and a large molecule's typical ones by far more."], "members": [{"member": "Si–C", "note": "It's over 3 bonds.", "r²SCAN+rVV10": 2.55, "r²SCAN": 2.55, "rev-vdW-DF2": 2.56, "PBE0-D3(BJ)": 2.57}, {"member": "Si–O", "note": "It's over 3 bonds. M and X stay bonded at 2 of them.", "r²SCAN+rVV10": 2.41, "r²SCAN": 2.4, "rev-vdW-DF2": 2.33, "PBE0-D3(BJ)": 2.36}], "agreement": {"margin": 0.1, "all methods": {"on_each_member's_sign": {"agree": 2, "disagree": 0}, "on_each_pair's_order": {"agree": 1, "disagree": 0}}, "r²SCAN against r²SCAN+rVV10": {"on_each_member's_sign": {"agree": 2, "disagree": 0}, "on_each_pair's_order": {"agree": 1, "disagree": 0}, "mean_difference": -0.005, "mean_absolute_difference_as_percent_of_the_mean_size": 0.2, "mean_absolute_difference_in_changes_between_members_as_percent_of_their_mean_size": 7.1}, "rev-vdW-DF2 against r²SCAN+rVV10": {"on_each_member's_sign": {"agree": 2, "disagree": 0}, "on_each_pair's_order": {"agree": 1, "disagree": 0}, "mean_difference": -0.035, "mean_absolute_difference_as_percent_of_the_mean_size": 1.8, "mean_absolute_difference_in_changes_between_members_as_percent_of_their_mean_size": 64.3}, "PBE0-D3(BJ) against r²SCAN+rVV10": {"on_each_member's_sign": {"agree": 2, "disagree": 0}, "on_each_pair's_order": {"agree": 1, "disagree": 0}, "mean_difference": -0.015, "mean_absolute_difference_as_percent_of_the_mean_size": 1.4, "mean_absolute_difference_in_changes_between_members_as_percent_of_their_mean_size": 50.0}}}, {"quantity": "a typical energy of reaction, in eV", "methods_and_checks": ["Plane-wave PAW DFT in VASP 6.6.1, at Γ, in periodic amorphous cells with no surface, which a learned potential quenched or annealed and DFT relaxed. The learned potential PET-MAD searched the bonds, and r²SCAN+rVV10 repeated a few. The other methods are single points at its structures. A molecule H–Y splits across a bond M–X, to give M–Y and X–H. It reacts, with no second one to help it, and energies have no zero-point term. A top is a path's highest saddle, and its barrier counts from the lowest minimum found before it, inside the film. A lowest value is among the few bonds that DFT repeated, and a typical one is a mean over about three near the potential's median. Energies over the free gas include the strain of making room in a cell of fixed volume, which a surface would spare, and which can outweigh the bonds' own energies in a dense film or for a large molecule. At a metal, Y usually ends among several cations, of which M is only one and needn't be the nearest, so a film's different bonds can give much the same products. In a silicate X may have no second Si, so that the reaction there cuts no bridge between two Si. These reactions missed our thin check against measurements: the lowest energies of reaction were about 1.1 eV (530%) too low, the measured ones lay between our lowest and typical ones, and one of three orders was wrong. In small molecules all four functionals put such tops about 0.2 eV (15%) under CCSD(T)'s, so their agreement doesn't bound the error. A typical value is also unsure by about 0.2 eV (11 to 27%), from the choice of bonds. In films with a metal, a harder search moved values by up to 0.4 eV (about half their size), and a large molecule's typical ones by far more."], "members": [{"member": "Si–C", "note": "It's over 3 bonds.", "r²SCAN+rVV10": 1.12, "r²SCAN": 1.21, "rev-vdW-DF2": 1.21, "PBE0-D3(BJ)": 1.04}, {"member": "Si–O", "note": "It's over 3 bonds. M and X stay bonded at 2 of them.", "r²SCAN+rVV10": 1.59, "r²SCAN": 1.68, "rev-vdW-DF2": 1.57, "PBE0-D3(BJ)": 1.46}], "agreement": {"margin": 0.1, "all methods": {"on_each_member's_sign": {"agree": 2, "disagree": 0}, "on_each_pair's_order": {"agree": 1, "disagree": 0}}, "r²SCAN against r²SCAN+rVV10": {"on_each_member's_sign": {"agree": 2, "disagree": 0}, "on_each_pair's_order": {"agree": 1, "disagree": 0}, "mean_difference": 0.09, "mean_absolute_difference_as_percent_of_the_mean_size": 6.6, "mean_absolute_difference_in_changes_between_members_as_percent_of_their_mean_size": 0.0}, "rev-vdW-DF2 against r²SCAN+rVV10": {"on_each_member's_sign": {"agree": 2, "disagree": 0}, "on_each_pair's_order": {"agree": 1, "disagree": 0}, "mean_difference": 0.035, "mean_absolute_difference_as_percent_of_the_mean_size": 4.1, "mean_absolute_difference_in_changes_between_members_as_percent_of_their_mean_size": 23.4}, "PBE0-D3(BJ) against r²SCAN+rVV10": {"on_each_member's_sign": {"agree": 2, "disagree": 0}, "on_each_pair's_order": {"agree": 1, "disagree": 0}, "mean_difference": -0.105, "mean_absolute_difference_as_percent_of_the_mean_size": 7.7, "mean_absolute_difference_in_changes_between_members_as_percent_of_their_mean_size": 10.6}}}]}